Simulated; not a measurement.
{"formula": "SnAs4Se7", "space_group": "P-3m1", "property": "Seebeck coefficient against doping and temperature", "of": {"carriers": "holes"}, "method": {"name": "Boltzmann equation at a constant relaxation time, on HSE06's bands with spin–orbit coupling, as our own script fitted them to its levels and r²SCAN's", "program": "The DFT code and BoltzTraP2 26.3.1", "known_error": "In our tests on 16 doped crystals with gaps under 1 eV in r²SCAN, it missed 66 measured coefficients by 20 μV/K in the median, and nine in ten by under 70. Our checks add no k-points between the lines that a note describes, so a value can occasionally be off by several times what they show, above all where many bands cross near an edge, as in a supercell."}, "notes": ["The undoped values hang on the gap, and the coefficient above all on the assumption that electrons and holes have the same relaxation time. At 300 K they hold only for a perfect crystal, since a real one's defects can outnumber so few carriers.", "Each mass is that of one parabolic band with as many holes and the same conductivity or Seebeck coefficient. Those are of the holes alone, and count the undoped crystal's own among them.", "While one sign of carrier conducts, the coefficient depends on how the relaxation time changes with energy, and not on its length. The second set of values has scattering in proportion to the density of states, which in doped crystals missed measurements by more, nearly always falling short, and sometimes had the wrong sign.", "The highest power factor is sought among the dopings of 10¹⁷ to 10²¹ per cm³ that give the coefficient the carriers' own sign, and leave the Fermi level within 0.5 eV of the gap.", "Doping only moves the Fermi level in the static crystal's bands, which is crude at 10²¹ per cm³. Phonon drag and polarons are left out, and whether the crystal can be so doped or so heated isn't calculated."], "caution": "Some of these results are doubtful; see the notes after them.", "structure": {"cell": {"a": 3.837, "c": 22.207}, "sites": [["Sn", "1a", 0, 0, 0], ["As", "2d", "1/3", "2/3", 0.1644], ["As", "2d", "1/3", "2/3", 0.4222], ["Se", "1b", 0, 0, 0.5], ["Se", "2c", 0, 0, 0.2275], ["Se", "2d", "1/3", "2/3", 0.6422], ["Se", "2d", "1/3", "2/3", 0.9148]], "relaxed_in": "r²SCAN+rVV10", "starting_structure": "a calculated one from the Alexandria database"}, "values": {"net_doping_per_cm3": [1e+18, 1e+19, 1e+20, 1e+21], "seebeck_coefficient_microvolt_per_K": {"300 K": [540, 341, 137, 44], "600 K": [87, 380, 201, 71], "900 K": [-90, 122, 249, 107]}, "seebeck_coefficient_with_scattering_by_density_of_states_microvolt_per_K": {"300 K": [547, 350, 143, -15], "600 K": [-345, 198, 176, 18], "900 K": [-229, -223, 143, 50]}, "seebeck_coefficient_by_axis_microvolt_per_K": {"a": {"300 K": [538, 339, 133, 37], "600 K": [68, 370, 190, 69], "900 K": [-107, 98, 239, 109]}, "c": {"300 K": [644, 448, 271, null], "600 K": [498, 524, 326, null], "900 K": [null, 412, 326, null]}}, "conductivity_over_relaxation_time_1e18_per_ohm_m_s": {"300 K": [0.051, 0.51, 4.6, 19], "600 K": [0.098, 0.37, 3.4, 18], "900 K": [0.58, 0.56, 2.6, 17]}, "conductivity_over_relaxation_time_by_axis_1e18_per_ohm_m_s": {"a": {"300 K": [0.075, 0.74, 6.7, 20], "600 K": [0.14, 0.52, 4.6, 21], "900 K": [0.84, 0.77, 3.5, 21]}, "c": {"300 K": [0.0034, 0.034, 0.39, 17], "600 K": [0.013, 0.076, 0.84, null], "900 K": [null, 0.13, 0.97, null]}}, "undoped_seebeck_coefficient_microvolt_per_K": {"300 K": -286, "600 K": -152, "900 K": -111}, "undoped_seebeck_coefficient_with_scattering_by_density_of_states_microvolt_per_K": {"300 K": -689, "600 K": -347, "900 K": -226}, "undoped_seebeck_coefficient_by_axis_microvolt_per_K": {"a": {"300 K": -285, "600 K": -165, "900 K": -127}, "c": {"300 K": -320, "600 K": 279, "900 K": null}}, "undoped_conductivity_over_relaxation_time_1e18_per_ohm_m_s": {"300 K": 0.00095, "600 K": 0.11, "900 K": 0.6}, "undoped_conductivity_over_relaxation_time_by_axis_1e18_per_ohm_m_s": {"a": {"300 K": 0.0014, "600 K": 0.16, "900 K": 0.87}, "c": {"300 K": 8.4e-05, "600 K": 0.0098, "900 K": null}}, "undoped_carriers_of_each_sign_per_cm3": {"300 K": 5100000000000000.0, "600 K": 7.7e+17, "900 K": 5.7e+18}, "fermi_level_below_the_valence_band_top_eV": {"300 K": [-0.12, -0.06, 0.02, 0.2], "600 K": [-0.26, -0.15, -0.02, 0.18], "900 K": [-0.31, -0.26, -0.09, 0.16]}, "conductivity_mass_in_electron_masses": {"300 K": [0.55, 0.56, 0.61, 1.5], "600 K": [0.76, 0.77, 0.84, 1.6], "900 K": [1.0, 1.0, 1.1, 1.7]}, "seebeck_mass_in_electron_masses": {"300 K": [1.4, 1.4, 1.2, 1.5], "600 K": [1.1, 1.1, 1.0, 1.2], "900 K": [1.1, 1.1, 1.1, 1.3]}, "highest_power_factor_over_relaxation_time_1e10_W_per_m_K2_s": {"300 K": 9.8, "600 K": 14, "900 K": 21}, "doping_at_that_power_factor_per_cm3": {"300 K": 5e+19, "600 K": 1e+20, "900 K": 4e+20}, "seebeck_coefficient_at_that_power_factor_microvolt_per_K": {"300 K": 193, "600 K": 185, "900 K": 161}, "gap_of_these_bands_eV": 0.42}, "ground_state": {"method": "r²SCAN+rVV10", "program": "dft", "energy_above_hull_meV_per_atom": 66, "magnetic_order": "none"}, "notes_on_the_results": {"notes": ["The bands are r²SCAN's, corrected by a fit to HSE06's own levels at 35 k-points. Near the edges the fit misses a point that is left out of it by about 4 meV, on average.", "The bands have a gap of 0.42 eV, against a gap of 0.31 eV in r²SCAN with spin–orbit coupling.", "The sums count the calculated bands' states within 1.2 eV of the band edges, with BoltzTraP2's limit on the Fermi function's argument (fd._FD_XMAX) set to 60. For the second set, our script finds the mean squared velocity at each energy in bins of 0.005 meV, on up to eight randomly shifted k-meshes.", "BoltzTraP2 interpolated the bands from 520 k-points that symmetry leaves distinct, and misses further points near the edges by about 2 meV. The crystal's lattice planes lie up to 22.2 Å apart, so each k-point near a band edge was put on a line of 16 across the zone, at right angles to those planes. As a check, the sums were repeated with lines of half as many, and with a Fourier series that is smoother from one line to the next, each time with other random shifts. That changes the given tables of Seebeck coefficients and conductivities by 5% or less, with a coefficient's size taken as at least 86 μV/K and at most 500. Any that it changes by over 5%, or doesn't give, is null, as is an axis's coefficient wherever its conductivity is. So is any mass or power factor that rests on one, or itself changes by over 10%, or whose best doping isn't settled.", "The undoped crystal's own electrons and holes change the coefficient by 10 μV/K or more up to 10¹⁹ per cm³ at 600 K and up to 10¹⁹ at 900 K, and the second set's often at heavier doping and lower temperature too. Those values, of which some even have their sign reversed, hang on the gap, and on giving electrons and holes the same relaxation time.", "The values without an axis are for grains of all orientations side by side. It can conduct under 5% as well along c as it does at best, so the coefficient there is of little use, and a few carriers of the other sign can set it.", "The remaining notes are on the crystal's structure and ground state.", "In r²SCAN+rVV10, a gap as narrow as this crystal's is often half the real one, or less."]}, "run_times": {"this_property": ["r²SCAN single point, 2 runs (12 atoms): 9 s (36 k-points) and 17 s (200 k-points) on 4 vCPUs (AMD EPYC).", "r²SCAN single point with band energies (12 atoms, 144 k-points, bands at 61 k-points): 9 s on 16 vCPUs (AMD EPYC).", "r²SCAN single point with band energies, 4 runs (12 atoms, 144 k-points): from 13 s (bands at 15 k-points) to 16 s (bands at 11 k-points) on 4 vCPUs (AMD EPYC), summing to 57 s.", "r²SCAN+SOC single point with band energies, 7 runs (12 atoms, 144 k-points): from 10 s (bands at 4 k-points) to 56 s (bands at 60 k-points) on 16 vCPUs, summing to 3.7 min.", "Gaussian-process model of a hybrid's correction to the bands, 3 runs: 1 to 2 s each on 4 vCPUs (AMD EPYC), summing to 4 s.", "HSE06+SOC single point with band energies, 5 runs (12 atoms, 25 k-points, bands at 6 k-points, light settings): 2.1 to 4.5 min each on 32 vCPUs (Intel Xeon), summing to 15 min.", "r²SCAN+SOC single point with band energies, 5 runs (12 atoms, 144 k-points): from 61 s (bands at 78 k-points) to 2.5 min (bands at 79 k-points) on 16 vCPUs (Intel Xeon), summing to 7.4 min.", "BoltzTraP2, band interpolation and Boltzmann transport, 3 runs (12 atoms, 11 bands): from 11 s (264 irreducible k-points) to 68 s (520 irreducible k-points) on 4 vCPUs (AMD EPYC), summing to 2.1 min.", "Together these used 11 vCPU-hours."]}}